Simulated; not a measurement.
{"formula": "Tl3AcU2Te6", "space_group": "C2/m", "property": "band gap", "method": {"name": "HSE06, without phonons or spin–orbit coupling", "program": "our DFT code", "known_error": "We have no test on such magnets, and in our tests on four magnetic dioxides of actinides HSE06 missed the measured gap by 0.3 eV on average."}, "notes": ["Whether the gap is direct is judged in the zone of the magnetic cell, which is twice as large as the crystal's primitive cell and folds its bands.", "Spin–orbit coupling, which is left out, may narrow this gap.", "In our tests on 202 insulators with thallium, it took 0.15 eV off the gap in the median, and up to 1.0.", "HSE06 with spin–orbit coupling isn't set up here for magnets.", "The remaining notes are on the crystal's structure and ground state.", "A partly filled 5f shell has several states in r²SCAN, and a calculation can end in one that is up to 0.1 eV per atom above the lowest, with another gap and another ranking of the magnetic orders.", "The ground state's moments on uranium are the spins alone, without the orbital moments that spin–orbit coupling brings. The real moments on uranium, and their order, may be quite different, or they may vanish.", "The ground state's band edges weren't searched for again with spin–orbit coupling, so its gap with that may be too wide. The ground state's two gaps alone don't show whether spin–orbit coupling has inverted the bands.", "r²SCAN+rVV10 can choose the wrong magnetic order, or give one to a crystal that really has none."], "values": {"band_gap_eV": 1.03, "gap_type": "indirect", "least_direct_gap_eV": 1.4, "band_gap_with_spin_orbit_eV": null}, "structure": {"cell": {"a": 7.962, "b": 13.78, "c": 8.526, "beta": 108.13}, "sites": [["Tl", "2a", 0, 0, 0], ["Tl", "4g", 0, 0.337, 0], ["Ac", "2d", 0, 0.5, 0.5], ["U", "4h", 0, 0.1674, 0.5], ["Te", "4i", 0.2277, 0, 0.7228], ["Te", "8j", 0.2509, 0.173, 0.2729]], "relaxed_in": "r²SCAN+rVV10", "starting_structure": "a calculated one from the Alexandria database"}, "ground_state": {"method": "r²SCAN+rVV10", "program": "our DFT code", "energy_above_hull_meV_per_atom": 15, "band_gap_eV": 0.62, "band_gap_with_spin_orbit_eV": 0.4, "magnetic_order": "antiferromagnetic"}, "repeats": [{"of": "relaxation and ground state", "report": ["Where the record gives no value, any figure that this repeat has for it isn't a value either.", "VASP relaxed Tl₃AcU₂Te₆ again in r²SCAN+rVV10, from our DFT code's structure but with its own starting spins, with VASP's own PAW files and energies of the elements. Our DFT code's values are in brackets.", "It has space group C2/m, with a = 7.964 Å (7.962 Å), b = 13.788 Å (13.780 Å), c = 8.552 Å (8.526 Å), β = 108.09° (108.13°), and no atom shifted by more than 0.003 Å within the cell.", "Formation energy: −1.004 eV per atom (−0.994).", "Volume: 37.19 Å³ per atom (37.04).", "Gap in HSE06: 1.20 eV (1.03).", "Gap in r²SCAN+rVV10: 0.44 eV (0.62).", "Net moment: 6.00 μB per formula unit (0.00).", "Largest site moment: 2.77 μB (2.77).", "Magnetism: undecided, since the lowest states are too close to rank with confidence. One has opposed spins and no net moment, and the results here are for another, which is ferromagnetic, with a net moment of 6.00 μB per formula unit (μ₀M = 0.157 T). The moments within atomic spheres, whose radii are about 0.4 of each atom's shortest bond and so grow with it, are U 2.77, Te1 −0.03, Te2 −0.03 μB.", "No state is clearly lower than this one, of those found from 12 collinear starts. On the structure relaxed from parallel spins, rougher runs with fewer k-points give the states these energies in meV per U, by the share of U–U pairs that are opposed: none at 4.59 Å, none at 4.62 Å and all at 8.54 Å, −0.6; parallel, 0; none at 4.59 Å, all at 4.62 Å and all at 8.54 Å, +0.8; half at 4.59 Å, none at 4.62 Å and half at 8.54 Å, +3.3; all at 4.59 Å, none at 4.62 Å and none at 8.54 Å, +5.2. With each relaxed and with the full k-points, the best other state lies 0.6 meV per U lower. That is within these runs' error, and here parallel spins are shown. The gap depends on the order: in r²SCAN+rVV10 and on the same k-points, the other state, with opposed spins and no net moment, has a gap that is 0.07 eV wider. In the rougher runs, an opposed order at +6.7 meV per U has a gap in r²SCAN+rVV10 that is 0.25 eV wider than parallel spins'. The list leaves out further states, from +4.5 up."], "run_times": {"this_calculation": ["The learned potential PET-OMat, finite-difference Hessian to precondition DFT's relaxation, 4 runs: from 9 s (12 atoms) to 17 s (24 atoms) on 4 vCPUs, summing to 52 s."]}}], "run_times": {"this_property": ["Our DFT code, HSE06 single point with band energies, 2 runs (24 atoms, 9 k-points, bands at 3 k-points, spin-polarised): 20 to 55 min each on 32 vCPUs (Intel Xeon).", "Our DFT code, PBEsol+U single point, 2 runs (24 atoms, 4 k-points, spin-polarised): 74 s to 2.5 min each on 4 vCPUs (Intel Xeon).", "Our DFT code, PBEsol+U search for the lowest filling of the orbitals (24 atoms, 4 k-points, spin-polarised, light settings): 3.6 min on 4 vCPUs (Intel Xeon).", "Together these used 40 vCPU-hours."]}}